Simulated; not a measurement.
{"formula": "Zn2MnPd2O8", "space_group": "C2/m", "property": "refractive index and optical absorption", "method": {"name": "r²SCAN by independent particles, moved to HSE06's gap, without excitons, local fields, phonons or spin–orbit coupling", "program": "dft", "known_error": "We have no test on magnets, and in our tests on 54 other crystals with direct gaps over 1.2 eV, it missed the refractive index measured below the gap by 3% on average."}, "notes": ["In a magnet one shift for all transitions is crude, and those within an ion's own shell, which colour many such crystals, are missing.", "The onsets share the error of HSE06's gap. In our tests on 44 magnetic insulators of 3d metals, HSE06 missed the measured gap, mostly an edge of absorption, by 0.7 eV on average, and was usually too wide.", "The remaining notes are on the crystal's structure and ground state.", "r²SCAN can choose the wrong magnetic order, or give one to a crystal that really has none."], "caution": "The crystal's structure or ground state is in some doubt; see the notes after the results.", "values": {"refractive_index_at_long_wavelengths": 2.57, "electronic_permittivity": 6.63, "refractive_index_at_589_nm": 2.78, "refractive_index_at_589_nm_by_polarisation": {"at 4° from a": 2.61, "along b": 2.82, "nearly perpendicular to the ab plane": 2.89}, "birefringence_at_long_wavelengths": 0.226, "birefringence_at_589_nm": 0.281, "abbe_number": 8.6, "onset_of_direct_absorption_at_1_per_μm_eV": 2.81, "onset_above_band_gap_eV": 0.19, "onset_of_direct_absorption_at_10_per_μm_eV": 3.21, "direct_absorption_at_589_nm_per_μm": 0, "efficiency_of_an_ideal_solar_cell_0.5_μm_thick_by_direct_absorption_percent": 6.4}, "structure": {"cell": {"a": 9.649, "b": 5.927, "c": 5.028, "beta": 100.17}, "sites": [["Zn", "4i", 0.2981, 0, 0.9238], ["Mn", "2a", 0, 0, 0], ["Pd", "4h", 0, 0.2504, 0.5], ["O", "4i", 0.105, 0, 0.3533], ["O", "4i", 0.3886, 0, 0.6099], ["O", "8j", 0.1176, 0.2223, 0.8734]], "relaxed_in": "r²SCAN", "starting_structure": "a calculated one, made by putting other elements into a structure from the Materials Project or the Crystallography Open Database and relaxing it with the learned potential PET-OMat"}, "ground_state": {"method": "r²SCAN", "program": "dft", "energy_above_hull_meV_per_atom": 39, "magnetic_order": "antiferromagnetic"}, "notes_on_the_results": {"notes": ["Every transition is moved up by 1.29 eV, which makes the least direct gap 2.80 eV, as in HSE06. The band gap in HSE06 is 2.62 eV, and without phonons nothing is absorbed between the two.", "The transition across r²SCAN's least direct gap is weak: its Kane energy 2|p|²/m is 0.06 eV, as a mean over polarisations. The first transition at that point whose mean Kane energy is 1 eV or more lies 1.50 eV higher.", "The polarisations' onsets lie close together: their spread, from where one reaches 1 per μm to where all do, is 0.04 eV.", "Up to 10 eV, the mean ε₂, smoothed, has a peak of 11 at 4.4 eV.", "Sunlight (AM1.5G) offers 4.8 mA/cm² above the band gap of 2.62 eV, of which a film 500 nm thick on a mirror, with no reflection at its front, absorbs 3.0 by direct transitions. With only the radiative loss of a perfect absorber with that gap, a film's efficiency would be 6.4%.", "The remaining notes are on the crystal's structure and ground state.", "Without a U, the gap in r²SCAN of a compound with moments on an open d shell can be several times too narrow."]}, "run_times": {"this_property": ["HSE06 single point with band energies (26 atoms, 24 k-points, bands at 7 k-points, spin-polarised): 64 s on 16 vCPUs (AMD EPYC).", "r²SCAN single point with independent-particle optics, 2 runs (26 atoms, 168 k-points, spin-polarised): 2.1 min (1 k-point for the optics, 65 empty bands) and 75 min (97 empty bands) on 16 vCPUs (AMD EPYC).", "Together these used 21 vCPU-hours."]}}